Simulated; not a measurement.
{"material": "amorphous SiO₂/largely crystalline HfO₂ with an oxide layer of 75% Gd and 25% Ba", "family": "dipole layers between amorphous silica and largely crystalline hafnia", "design": {"dopant": "Ba", "codopant": "Gd", "share": 75}, "added_cations_1e14_per_cm2": {"Ba": 1.81, "Gd": 5.44}, "method": "Learned potentials made this structure. NEP89 quenched the two films, and PET-MAD relaxed them, and then, with every mass set to 25 u, melted the middle of the stack at 5000 K, held it at 3200 K for 4.5 ps, cooled it to 1400 K in 9 ps and then to 100 K, and relaxed it. r²SCAN in VASP at 420 eV (PAW, Γ point, dipole correction) then relaxed it for up to 12 steps, towards 0.12 eV/Å. Atoms tagged 0 stayed where the potentials put them, and those tagged 2 moved as one body. A threshold shift is the vacuum step of a blank, which is the same stack with a layer of HfO₂, less this stack's. The learned potential is poor for open 4f shells, so it melted Y in place of Gd, and only the DFT relaxation tells the two apart. There Gd is trivalent, with its 4f electrons held in the core, so their levels are left out of the gap. Our DFT code has no PAW file of Eu, Gd or Yb with 4f in the core, so VASP calculated these cells. The undoped ones are our DFT code's.", "check_against_measurements": "This method missed its check: for six elements, differences between mean shifts were 0.32 V off, where 0.25 was allowed and predicting no change gives 0.44. That supports a large change's direction, and not its size. The other quantities are unchecked. No measured shift was compared for Ba. Measured with Gd alone, in other stacks: about −0.35 V from a cap of unknown dose, though +0.11 V without the gate's silicon overlayer (Caraveo-Frescas et al., Applied Physics Letters, 2012).", "limits": "There is no silicon channel, gate metal or fixed charge, and the layer was put at the interface by hand. The potentials have no explicit long-range electrostatics. PET-MAD's energies favour large dipoles more than r²SCAN's do, so it probably exaggerates differences between layers. The slab's free faces can set its gap. The melt's height is fixed by an assumed volume for each oxide, which the added thickness mostly repeats.", "note": "This is one small glass. Its step scatters from glass to glass by 0.6 to 1.2 V, depending on the layer, so only the mean of many is a prediction. A state's shares are of its weight inside VASP's PAW spheres, and another division would give other shares.", "zero_of_the_shifts": "The blank only adds HfO₂ to HfO₂, which should shift nothing, yet its vacuum step lies 0.26 ± 0.05 V from that of the stack with no layer, for an unknown cause. So the zero of these shifts is unsure by about that much, and those from the blank were mostly more negative than the measured ones.", "threshold_shift_of_all_cells_V": {"mean": -0.857, "standard_error": 0.074, "cells": 128, "mean_from_the_stack_with_no_layer": -0.592}, "r2SCAN": {"vacuum_step_hafnia_less_silica_eV": -1.278, "slab_gap_eV": 4.357, "highest_filled_state_shares": {"Si": 0.0, "O": 0.96, "Hf": 0.01, "Gd": 0.03, "Ba": 0.0}, "lowest_empty_state_shares": {"Si": 0.0, "O": 0.19, "Hf": 0.67, "Gd": 0.13, "Ba": 0.01}, "threshold_shift_V": -0.562, "largest_force_left_eV_per_angstrom": 0.229, "dopants": {"Ba": {"effective_coordination_number": 5.63, "oxygen_bond_angstrom": 2.715, "share_of_its_oxygens_on_Si": 0.69, "share_of_its_oxygens_on_Hf": 0.31}, "Gd": {"effective_coordination_number": 5.45, "oxygen_bond_angstrom": 2.3, "share_of_its_oxygens_on_Si": 0.5, "share_of_its_oxygens_on_Hf": 0.54}}, "Si_O_Si_bridges": 42, "oxygens_on_one_Si": 12, "O_O_bonds": 0}, "structure_from_the_learned_potentials": {"cell_angstrom": [10.5, 10.5, 29.0], "elements": "Si O O O O Si Si O O O Si O Si O O Si Si O Si Si O O O O O O O Si O O Si O O O O O O O Si O Si Si O O Si O Si O O O O Si O O O O Si O O O Si O O Si O O Si O O Si Si Si O O O O Hf O O Hf Hf O O O O O Hf O O O O O Hf O O O Hf O O O O O O Hf O O Hf Hf Hf O O O O O Hf O O Hf Hf Hf O O Hf O O Hf O O O O Hf Hf O O Hf O Hf O Hf Hf O Hf Hf O Gd O O O O Gd O Gd Gd O O Ba O O Gd O Ba O Gd", "tags": "1111101001001000110101010100110100111100100110101001001000011110010110111121112112111211121211222122111121221212211111122222212121221122221222221111111111111111111", "positions_angstrom": [[6.412, 2.463, 14.428], [8.304, 7.986, 12.687], [3.594, 8.231, 11.774], [9.144, 1.301, 13.023], [1.561, 6.538, 13.423], [1.683, 9.349, 5.769], [9.13, 6.958, 9.418], [3.358, 4.165, 8.365], [4.925, 0.256, 5.526], [8.285, 8.176, 10.028], [9.61, 0.079, 5.953], [5.833, 0.377, 7.993], [2.962, 1.784, 11.334], [0.012, 7.313, 8.645], [5.95, 8.423, 5.197], [5.747, 9.278, 8.263], [8.772, 2.242, 9.81], [1.432, 1.465, 15.519], [7.364, 8.308, 6.041], [4.166, 4.178, 13.131], [2.105, 6.207, 7.612], [1.348, 1.59, 11.442], [8.967, 1.576, 5.775], [6.593, 1.194, 13.426], [4.511, 8.769, 7.318], [5.187, 8.885, 9.706], [7.072, 8.589, 7.624], [4.584, 9.181, 5.724], [9.668, 0.946, 10.094], [3.588, 0.423, 11.979], [1.116, 0.447, 8.074], [3.405, 3.043, 12.253], [8.209, 4.13, 6.465], [3.106, 8.949, 5.046], [0.705, 4.268, 14.866], [3.438, 4.639, 14.487], [7.636, 2.169, 11.004], [7.326, 10.118, 11.538], [8.014, 2.541, 6.697], [8.266, 6.064, 8.366], [7.769, 1.034, 12.242], [0.682, 6.831, 7.24], [0.907, 7.991, 6.162], [0.191, 9.586, 11.702], [7.49, 8.51, 11.425], [1.533, 2.036, 8.059], [0.489, 0.331, 10.801], [8.243, 2.182, 8.269], [1.473, 5.061, 9.964], [2.145, 10.183, 7.081], [6.48, 2.259, 6.289], [3.465, 9.559, 12.822], [10.131, 0.107, 7.511], [10.202, 5.732, 6.584], [4.498, 5.557, 12.362], [7.892, 6.78, 5.872], [8.597, 5.654, 6.816], [3.987, 2.076, 7.099], [8.492, 9.428, 5.634], [9.579, 6.038, 10.702], [0.065, 4.726, 10.701], [3.798, 6.514, 9.716], [9.715, 3.564, 9.983], [5.31, 1.259, 6.73], [0.48, 10.253, 5.075], [3.458, 2.006, 9.798], [3.064, 2.584, 8.297], [1.379, 10.328, 9.526], [6.124, 7.482, 11.39], [2.675, 5.5, 8.932], [4.624, 7.641, 10.62], [0.539, 5.309, 13.636], [1.319, 5.067, 17.982], [9.717, 6.139, 14.13], [1.96, 9.063, 22.14], [10.156, 10.292, 17.737], [7.56, 2.537, 17.25], [8.315, 7.004, 16.355], [8.959, 9.063, 22.139], [8.875, 0.396, 19.369], [1.843, 5.969, 19.743], [3.711, 8.736, 23.953], [3.794, 10.206, 20.284], [5.425, 7.578, 18.647], [0.226, 10.357, 20.256], [1.956, 1.09, 21.939], [8.832, 9.063, 16.694], [5.066, 0.203, 18.015], [3.674, 5.196, 20.186], [5.459, 3.811, 22.139], [8.78, 2.361, 19.144], [8.96, 3.814, 22.142], [0.664, 8.811, 18.808], [2.494, 7.7, 18.962], [3.709, 1.044, 23.893], [0.208, 6.296, 23.904], [3.711, 10.175, 22.422], [9.899, 9.542, 15.077], [7.21, 6.294, 23.898], [1.961, 3.814, 22.138], [9.155, 5.515, 18.39], [9.472, 3.43, 16.848], [5.889, 5.228, 17.659], [5.407, 1.245, 19.713], [0.212, 3.485, 23.952], [7.122, 0.043, 20.236], [5.459, 7.59, 23.529], [0.209, 10.177, 22.424], [6.368, 6.946, 16.661], [7.208, 3.485, 23.954], [5.635, 2.004, 15.783], [0.209, 8.738, 23.952], [8.957, 1.091, 21.942], [3.694, 2.289, 19.719], [5.482, 5.757, 19.502], [2.162, 10.203, 18.281], [0.208, 4.83, 20.382], [8.896, 6.725, 19.871], [3.969, 9.073, 18.455], [8.959, 7.591, 23.53], [8.961, 6.342, 21.945], [3.711, 6.294, 23.901], [5.459, 2.339, 23.528], [5.457, 1.09, 21.943], [0.209, 1.044, 23.895], [2.161, 1.099, 19.832], [7.208, 8.736, 23.953], [0.288, 7.349, 20.131], [5.457, 6.338, 21.945], [3.66, 8.991, 16.456], [8.96, 2.339, 23.528], [1.959, 7.592, 23.533], [8.783, 8.535, 18.909], [7.253, 5.479, 20.308], [0.21, 4.929, 22.43], [5.46, 9.061, 22.137], [3.71, 4.928, 22.428], [7.21, 1.043, 23.9], [10.234, 3.689, 18.757], [7.21, 4.926, 22.427], [1.958, 6.342, 21.948], [1.96, 2.339, 23.525], [7.211, 10.177, 22.426], [3.709, 3.485, 23.953], [10.413, 8.311, 13.308], [7.925, 0.634, 17.311], [6.79, 8.948, 16.397], [5.62, 6.586, 14.954], [0.275, 4.41, 12.286], [10.154, 5.794, 16.425], [5.658, 3.578, 13.545], [3.723, 6.904, 13.904], [5.333, 10.255, 15.701], [7.798, 3.023, 15.054], [1.164, 2.366, 18.73], [3.003, 3.297, 16.68], [6.23, 2.711, 18.688], [0.326, 7.917, 17.006], [1.515, 9.937, 15.945], [2.154, 9.259, 13.765], [7.317, 5.659, 13.09], [4.697, 9.295, 13.823], [10.112, 2.302, 14.762]]}, "structure_after_r2SCAN": {"cell_angstrom": [10.5, 10.5, 29.0], "elements": "Si O O O O Si Si O O O Si O Si O O Si Si O Si Si O O O O O O O Si O O Si O O O O O O O Si O Si Si O O Si O Si O O O O Si O O O O Si O O O Si O O Si O O Si O O Si Si Si O O O O Hf O O Hf Hf O O O O O Hf O O O O O Hf O O O Hf O O O O O O Hf O O Hf Hf Hf O O O O O Hf O O Hf Hf Hf O O Hf O O Hf O O O O Hf Hf O O Hf O Hf O Hf Hf O Hf Hf O Gd O O O O Gd O Gd Gd O O Ba O O Gd O Ba O Gd", "tags": "1111101001001000110101010100110100111100100110101001001000011110010110111121112112111211121211222122111121221212211111122222212121221122221222221111111111111111111", "positions_angstrom": [[6.373, 2.191, 14.435], [8.217, 7.805, 12.692], [3.591, 8.093, 11.702], [9.101, 1.047, 12.915], [1.574, 6.237, 13.484], [1.683, 9.349, 5.769], [9.154, 6.913, 9.425], [3.358, 4.165, 8.365], [4.925, 0.256, 5.526], [8.293, 8.097, 10.046], [9.61, 0.079, 5.953], [5.833, 0.377, 7.993], [2.94, 1.645, 11.346], [0.012, 7.313, 8.645], [5.95, 8.423, 5.197], [5.747, 9.278, 8.263], [8.766, 2.161, 9.797], [1.502, 1.011, 15.455], [7.364, 8.308, 6.041], [4.144, 3.991, 13.198], [2.105, 6.207, 7.612], [1.328, 1.412, 11.493], [8.967, 1.576, 5.775], [6.549, 1.006, 13.34], [4.511, 8.769, 7.318], [5.194, 8.851, 9.696], [7.072, 8.589, 7.624], [4.584, 9.181, 5.724], [9.663, 0.867, 10.082], [3.58, 0.261, 11.937], [1.116, 0.447, 8.074], [3.365, 2.854, 12.334], [8.209, 4.13, 6.465], [3.106, 8.949, 5.046], [0.715, 3.839, 14.697], [3.439, 4.436, 14.576], [7.609, 2.06, 10.972], [7.248, 9.965, 11.462], [8.014, 2.541, 6.697], [8.266, 6.064, 8.366], [7.709, 0.866, 12.16], [0.682, 6.831, 7.24], [0.907, 7.991, 6.162], [0.161, 9.393, 11.63], [7.446, 8.365, 11.418], [1.533, 2.036, 8.059], [0.456, 0.192, 10.8], [8.243, 2.182, 8.269], [1.454, 5.035, 9.897], [2.145, 10.183, 7.081], [6.48, 2.259, 6.289], [3.493, 9.38, 12.764], [10.131, 0.107, 7.511], [10.202, 5.732, 6.584], [4.486, 5.346, 12.401], [7.892, 6.78, 5.872], [8.597, 5.654, 6.816], [3.987, 2.076, 7.099], [8.492, 9.428, 5.634], [9.617, 5.967, 10.695], [0.076, 4.631, 10.625], [3.821, 6.454, 9.674], [9.681, 3.506, 9.919], [5.31, 1.259, 6.73], [0.48, 10.253, 5.075], [3.416, 1.982, 9.815], [3.064, 2.584, 8.297], [1.374, 10.282, 9.507], [6.107, 7.323, 11.305], [2.675, 5.5, 8.932], [4.633, 7.575, 10.56], [0.563, 4.97, 13.54], [1.42, 4.414, 17.852], [9.684, 5.731, 13.969], [2.085, 8.275, 21.973], [10.164, 9.726, 17.708], [7.592, 2.084, 17.192], [8.414, 6.488, 16.27], [9.084, 8.275, 21.971], [9.026, -0.178, 19.356], [1.968, 5.287, 19.614], [3.835, 7.949, 23.786], [3.9, 9.432, 20.127], [5.414, 6.703, 18.476], [0.357, 9.642, 20.146], [2.081, 0.302, 21.771], [8.866, 8.54, 16.626], [5.068, -0.454, 17.904], [3.793, 4.459, 19.982], [5.584, 3.023, 21.971], [8.872, 1.753, 19.012], [9.085, 3.027, 21.975], [0.72, 8.127, 18.681], [2.552, 7.023, 18.806], [3.834, 0.256, 23.726], [0.333, 5.508, 23.736], [3.836, 9.388, 22.255], [9.914, 9.101, 15.017], [7.335, 5.507, 23.731], [2.086, 3.027, 21.97], [9.285, 4.889, 18.308], [9.567, 2.849, 16.744], [6.226, 4.456, 17.415], [5.503, 0.533, 19.599], [0.337, 2.697, 23.785], [7.243, -0.646, 20.068], [5.584, 6.802, 23.361], [0.333, 9.39, 22.256], [6.488, 6.329, 16.558], [7.333, 2.697, 23.787], [5.616, 1.622, 15.763], [0.334, 7.95, 23.784], [9.082, 0.303, 21.775], [3.8, 1.546, 19.691], [5.641, 4.837, 19.262], [2.245, 9.487, 18.136], [0.397, 4.075, 20.241], [8.964, 6.086, 19.76], [4.046, 8.317, 18.272], [9.084, 6.803, 23.362], [9.086, 5.554, 21.777], [3.836, 5.507, 23.733], [5.584, 1.551, 23.361], [5.582, 0.302, 21.775], [0.334, 0.257, 23.728], [2.28, 0.365, 19.692], [7.332, 7.948, 23.786], [0.377, 6.623, 19.969], [5.582, 5.55, 21.778], [3.792, 8.277, 16.274], [9.084, 1.552, 23.361], [2.083, 6.804, 23.365], [8.91, 7.89, 18.798], [7.372, 4.765, 20.154], [0.335, 4.142, 22.262], [5.585, 8.273, 21.969], [3.835, 4.14, 22.26], [7.335, 0.256, 23.732], [10.384, 3.033, 18.6], [7.335, 4.139, 22.26], [2.083, 5.554, 21.78], [2.084, 1.552, 23.357], [7.336, 9.39, 22.258], [3.834, 2.698, 23.785], [10.402, 7.971, 13.176], [7.91, 0.179, 17.009], [6.828, 8.336, 16.52], [5.749, 6.213, 14.832], [0.385, 4.178, 12.13], [10.225, 5.259, 16.311], [5.62, 3.358, 13.625], [3.742, 6.746, 14.021], [5.548, 9.812, 15.698], [7.779, 2.686, 15.063], [1.251, 1.651, 18.654], [3.066, 2.75, 16.528], [6.292, 2.113, 18.72], [0.402, 7.396, 16.845], [1.547, 9.456, 15.865], [2.191, 8.979, 13.682], [7.273, 5.367, 12.855], [4.736, 9.113, 13.757], [10.141, 1.857, 14.709]]}, "run_times": ["melt and quench of 2 cells with the learned potential PET-MAD, 64 runs (163 atoms): 2,073 to 5,103 s each on 4 vCPUs (AMD EPYC, Intel Xeon).", "r²SCAN relaxation in VASP, 128 runs (163 atoms): 1,079 to 4,768 s each on 16 vCPUs (AMD EPYC, Intel Xeon).", "HSE06 single point in VASP, 4 runs (163 atoms): 1,829 to 2,457 s each on 16 vCPUs (AMD EPYC, Intel Xeon)."]}